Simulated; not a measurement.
{"formula": "Y3O3S", "space_group": "R-3", "property": "Seebeck coefficient against doping and temperature", "of": {"carriers": "electrons"}, "method": {"name": "Boltzmann equation at a constant relaxation time, on HSE06's bands with spin–orbit coupling, as our own script fitted them to its levels and r²SCAN's", "program": "The DFT code and BoltzTraP2 26.3.1", "known_error": "In our tests on 16 doped crystals with gaps under 1 eV in r²SCAN, it missed 66 measured coefficients by 20 μV/K in the median, and nine in ten by under 70."}, "notes": ["BoltzTraP2 interpolated the bands from 222 k-points that symmetry leaves distinct, and misses further points near the edges by about 1 meV.", "Each mass is that of one parabolic band with as many electrons and the same conductivity or Seebeck coefficient.", "The values without an axis are for grains of all orientations side by side.", "While one sign of carrier conducts, the coefficient depends on how the relaxation time changes with energy, and not on its length. The second set of values has scattering in proportion to the density of states, which in doped crystals missed measurements by more, nearly always falling short, and sometimes had the wrong sign.", "The highest power factor is sought among the dopings of 10¹⁷ to 10²¹ per cm³ that give the coefficient the carriers' own sign, and leave the Fermi level within 0.5 eV of the gap.", "Doping only moves the Fermi level in the static crystal's bands, which is crude at 10²¹ per cm³. Phonon drag and polarons are left out, and whether the crystal can be so doped or so heated isn't calculated."], "caution": "Some of these results are doubtful; see the notes after them.", "structure": {"cell": {"a": 6.538, "c": 19.648}, "sites": [["Y", "18f", -0.0003, 0.3337, 0.427], ["O", "18f", 0.0009, 0.6695, 0.1228], ["S", "6c", 0, 0, 0.3332]], "relaxed_in": "r²SCAN", "starting_structure": "a calculated one from the Alexandria database"}, "values": {"net_doping_per_cm3": [1e+18, 1e+19, 1e+20, 1e+21], "seebeck_coefficient_microvolt_per_K": {"300 K": [-461, -273, -129, -27], "600 K": [-582, -386, -202, -59], "900 K": [-639, -444, -252, -94]}, "seebeck_coefficient_with_scattering_by_density_of_states_microvolt_per_K": {"300 K": [-367, -180, -63, 1], "600 K": [-488, -294, -131, -8], "900 K": [-558, -362, -179, -26]}, "seebeck_coefficient_by_axis_microvolt_per_K": {"a": {"300 K": [-462, -275, -135, -24], "600 K": [-588, -391, -207, -54], "900 K": [-642, -446, -254, -89]}, "c": {"300 K": [-455, -267, -109, -42], "600 K": [-561, -365, -181, -81], "900 K": [-628, -432, -244, -112]}}, "conductivity_over_relaxation_time_1e18_per_ohm_m_s": {"300 K": [0.046, 0.46, 4.4, 33], "600 K": [0.042, 0.42, 4.1, 30], "900 K": [0.038, 0.38, 3.6, 27]}, "conductivity_over_relaxation_time_by_axis_1e18_per_ohm_m_s": {"a": {"300 K": [0.053, 0.52, 5.1, 41], "600 K": [0.05, 0.5, 4.9, 37], "900 K": [0.046, 0.45, 4.4, 33]}, "c": {"300 K": [0.033, 0.33, 3.0, 17], "600 K": [0.027, 0.27, 2.4, 16], "900 K": [0.022, 0.22, 2.1, 15]}}, "undoped_seebeck_coefficient_microvolt_per_K": {"900 K": -600}, "undoped_seebeck_coefficient_with_scattering_by_density_of_states_microvolt_per_K": {"900 K": -744}, "undoped_seebeck_coefficient_by_axis_microvolt_per_K": {"a": {"900 K": -588}, "c": {"900 K": -649}}, "undoped_conductivity_over_relaxation_time_1e18_per_ohm_m_s": {"900 K": 0.0032}, "undoped_conductivity_over_relaxation_time_by_axis_1e18_per_ohm_m_s": {"a": {"900 K": 0.0039}, "c": {"900 K": 0.0018}}, "undoped_carriers_of_each_sign_per_cm3": {"900 K": 7.2e+16}, "fermi_level_above_the_conduction_band_bottom_eV": {"300 K": [-0.06, 0.0, 0.09, 0.33], "600 K": [-0.2, -0.08, 0.06, 0.31], "900 K": [-0.37, -0.19, 0.0, 0.28]}, "conductivity_mass_in_electron_masses": {"300 K": [0.61, 0.62, 0.64, 0.86], "600 K": [0.67, 0.67, 0.69, 0.93], "900 K": [0.75, 0.75, 0.78, 1.0]}, "seebeck_mass_in_electron_masses": {"300 K": [0.78, 0.82, 1.1, 0.9], "600 K": [0.99, 1.0, 1.1, 1.0], "900 K": [1.1, 1.1, 1.1, 1.1]}, "highest_power_factor_over_relaxation_time_1e10_W_per_m_K2_s": {"300 K": 7.4, "600 K": 18, "900 K": 29}, "doping_at_that_power_factor_per_cm3": {"300 K": 1e+20, "600 K": 2e+20, "900 K": 4e+20}, "seebeck_coefficient_at_that_power_factor_microvolt_per_K": {"300 K": -116, "600 K": -147, "900 K": -156}, "gap_of_these_bands_eV": 1.39}, "ground_state": {"method": "r²SCAN", "program": "dft", "energy_above_hull_meV_per_atom": 28, "magnetic_order": "none"}, "notes_on_the_results": {"notes": ["The bands are r²SCAN's, corrected by a fit to HSE06's own levels at 35 k-points. Near the edges the fit misses a point that is left out of it by about 6 meV, on average.", "The bands have a gap of 1.39 eV, against a gap of 0.94 eV in r²SCAN with spin–orbit coupling.", "Within 0.3 eV of their bottom, the conduction bands have minima at the zone-boundary point k = (0, 0, 1.5) (one valley), at a point near k = (0, 0, 0.54) (2 valleys, 0.07 eV higher) and at a point near k = (0, 0, 0.92) (2 valleys, 0.21 eV higher). Here k is in the reciprocal axes of the conventional cell. Valleys with a barrier of under 15 meV between them count as one.", "The undoped values hang on the gap, and the coefficient above all on the assumption that electrons and holes have the same relaxation time. At 900 K they hold only for a perfect crystal, since a real one's defects can outnumber so few carriers. At 900 K the coefficient can be tens of μV/K off, since the sums count no state over 18 kT from the Fermi level. At 300 and 600 K the gap is too wide for the sums to give them.", "The remaining notes are on the crystal's structure and ground state.", "At its size, the gap in r²SCAN is typically 20 to 40% too narrow, by our tests, and can be under half the real one."]}, "run_times": {"this_property": ["r²SCAN+SOC single point with band energies, 6 runs (14 atoms, 98 k-points): from 6 s (bands at 3 k-points) to 55 s (bands at 105 k-points) on 16 vCPUs, summing to 1.8 min.", "Gaussian-process model of a hybrid's correction to the bands, 3 runs: 1 s each on 4 vCPUs (Intel Xeon), summing to 3 s.", "HSE06+SOC single point with band energies, 2 runs (14 atoms, 16 k-points, light settings): 68 s (bands at 13 k-points) and 93 s (bands at 18 k-points) on 16 vCPUs (AMD EPYC).", "BoltzTraP2, band interpolation and Boltzmann transport (14 atoms, 5 bands, 222 irreducible k-points): 4 s on 4 vCPUs (Intel Xeon).", "BoltzTraP2, band interpolation and search for valleys (14 atoms, 5 bands, 222 irreducible k-points): 2 s on 4 vCPUs (Intel Xeon).", "Together these used 72 vCPU-minutes."]}}